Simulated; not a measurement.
{"material": "amorphous SiO₂/largely crystalline HfO₂ with an oxide layer of 50% Sc and 50% V", "family": "dipole layers between amorphous silica and largely crystalline hafnia", "design": {"dopant": "Sc", "codopant": "V", "share": 50}, "added_cations_1e14_per_cm2": {"Sc": 3.63, "V": 3.63}, "method": "Learned potentials made this structure. NEP89 quenched the two films, and PET-MAD relaxed them, and then, with every mass set to 25 u, melted the middle of the stack at 5000 K, held it at 3200 K for 4.5 ps, cooled it to 1400 K in 9 ps and then to 100 K, and relaxed it. r²SCAN at 500 eV (PAW, Γ point, dipole correction) then relaxed it for up to 12 steps, towards 0.12 eV/Å. Atoms tagged 0 stayed where the potentials put them, and those tagged 2 moved as one body. The undoped stacks' and crystalline oxides' values were calculated beforehand in the DFT code, with the same PAW files. A threshold shift is the vacuum step of a blank, which is the same stack with a layer of HfO₂, less this stack's.", "check_against_measurements": "This method missed its check: for six elements, differences between mean shifts were 0.32 V off, where 0.25 was allowed and predicting no change gives 0.44. That supports a large change's direction, and not its size. The other quantities are unchecked. Measured with Sc alone, in other stacks: −0.05 V for a whole film of its oxide, with fixed charge taken out (Adachi et al., ECS Transactions 11(4), 157, 2007). No measured shift was compared for V.", "limits": "There is no silicon channel, gate metal or fixed charge, and the layer was put at the interface by hand. The potentials have no explicit long-range electrostatics. PET-MAD's energies favour large dipoles more than r²SCAN's do, so it probably exaggerates differences between layers. The slab's free faces can set its gap. The melt's height is fixed by an assumed volume for each oxide, which the added thickness mostly repeats.", "note": "This is one small glass. Its step scatters from glass to glass by 0.6 to 1.2 V, depending on the layer, so only the mean of many is a prediction. A state's shares are as the DFT code divides it among the atoms, and another division would give other shares.", "zero_of_the_shifts": "The blank only adds HfO₂ to HfO₂, which should shift nothing, yet its vacuum step lies 0.26 ± 0.05 V from that of the stack with no layer, for an unknown cause. So the zero of these shifts is unsure by about that much, and those from the blank were mostly more negative than the measured ones. This layer's mean shift is negative from the blank and positive from the stack with no layer, so the calculation doesn't show which way it moves a threshold.", "threshold_shift_of_all_cells_V": {"mean": -0.174, "standard_error": 0.071, "cells": 126, "mean_from_the_stack_with_no_layer": 0.092}, "r2SCAN": {"vacuum_step_hafnia_less_silica_eV": -1.398, "slab_gap_eV": 2.069, "highest_filled_state_shares": {"Si": 0.0, "O": 0.96, "Hf": 0.04, "Sc": 0.0, "V": 0.0}, "lowest_empty_state_shares": {"Si": 0.0, "O": 0.26, "Hf": 0.05, "Sc": 0.01, "V": 0.69}, "threshold_shift_V": -0.684, "largest_force_left_eV_per_angstrom": 0.062, "dopants": {"Sc": {"effective_coordination_number": 4.81, "oxygen_bond_angstrom": 2.072, "share_of_its_oxygens_on_Si": 0.5, "share_of_its_oxygens_on_Hf": 0.56}, "V": {"effective_coordination_number": 3.82, "oxygen_bond_angstrom": 1.706, "share_of_its_oxygens_on_Si": 0.44, "share_of_its_oxygens_on_Hf": 0.44}}, "Si_O_Si_bridges": 39, "oxygens_on_one_Si": 18, "O_O_bonds": 0}, "structure_from_the_learned_potentials": {"cell_angstrom": [10.5, 10.5, 29.0], "elements": "Si Si Si O O Si O Si O O O O O Si O Si O Si O O O Si O O Si O O O O O Si Si Si O Si Si O Si O O O O Si O Si O O O O O Si Si O O O Si Si O O O Si O O Si O O O O O O O O Hf O O O Hf O O O O O O O O O O O Hf Hf O O O O Hf O Hf Hf Hf Hf Hf O O O O Hf O Hf O Hf Hf O O O O Hf O O Hf O Hf Hf Hf O O Hf Hf O Hf Hf O O O O Hf O O O O O O O O O O Sc Sc V V O O O V O O Sc O O O O O V Sc O O O O O", "tags": "100000100111101010100010000011111100110000011010001111111110111101101000122212212212222111111221112121211212122211211122211221112212212111221221111111111111111111111111", "positions_angstrom": [[6.279, 3.84, 13.002], [4.351, 6.326, 8.662], [2.448, 8.462, 7.813], [2.838, 4.144, 5.973], [7.627, 9.33, 5.115], [5.653, 1.527, 7.563], [5.119, 0.811, 8.888], [7.677, 0.293, 5.81], [6.146, 0.677, 6.243], [1.283, 5.215, 13.177], [5.881, 8.763, 14.892], [3.753, 5.895, 12.749], [7.682, 4.04, 13.857], [7.079, 5.138, 5.916], [6.401, 10.348, 11.683], [1.261, 4.443, 6.223], [4.192, 6.254, 10.32], [0.442, 7.311, 6.164], [4.128, 9.596, 10.601], [1.574, 8.473, 6.43], [0.241, 3.421, 5.422], [9.214, 2.897, 5.738], [8.829, 6.312, 12.285], [8.537, 1.519, 5.079], [8.112, 7.9, 5.746], [5.745, 7.101, 8.504], [7.882, 7.853, 7.366], [10.353, 6.924, 7.615], [9.808, 5.35, 9.82], [8.74, 1.1, 12.054], [0.732, 8.674, 10.533], [9.898, 1.014, 10.916], [6.273, 7.458, 15.737], [1.691, 6.132, 9.548], [7.291, 6.694, 8.356], [4.309, 4.074, 6.652], [9.937, 6.666, 17.828], [7.17, 1.068, 12.457], [3.362, 9.729, 8.161], [4.557, 2.524, 6.964], [8.149, 4.062, 5.354], [8.451, 0.153, 7.228], [8.473, 1.536, 8.096], [0.301, 10.182, 10.979], [3.774, 0.134, 9.415], [7.405, 5.312, 7.507], [1.393, 8.701, 9.055], [3.285, 7.091, 7.728], [7.002, 2.208, 8.166], [9.685, 7.836, 5.311], [5.135, 9.36, 11.832], [9.053, 6.526, 10.673], [7.645, 6.622, 9.915], [7.785, 7.036, 15.167], [2.62, 3.778, 11.296], [0.711, 5.705, 14.58], [2.133, 2.256, 11.085], [9.122, 1.208, 9.522], [0.516, 2.191, 11.116], [4.376, 4.826, 8.086], [4.982, 6.289, 11.787], [5.557, 7.8, 11.977], [6.107, 5.136, 12.025], [0.439, 5.725, 8.674], [0.984, 4.418, 7.843], [2.748, 1.3, 9.919], [4.208, 9.809, 13.12], [9.368, 2.627, 7.336], [5.451, 6.11, 15.421], [7.318, 6.586, 5.181], [1.026, 5.926, 5.585], [5.529, 4.662, 5.726], [1.82, 10.213, 16.672], [3.812, 6.349, 22.098], [6.3, 1.102, 23.857], [3.812, 9.848, 22.1], [4.056, 1.417, 18.526], [6.342, 6.349, 21.901], [1.095, 6.345, 21.922], [8.866, 9.594, 18.372], [6.299, 4.6, 23.855], [3.5, 1.095, 23.918], [5.143, 1.318, 20.184], [8.739, 8.096, 23.921], [1.054, 4.595, 23.878], [6.299, 8.105, 23.851], [9.069, 2.842, 22.106], [1.642, 7.952, 11.635], [8.96, 1.064, 17.538], [4.315, 8.504, 18.197], [5.125, 7.926, 20.029], [10.292, 2.979, 17.852], [1.744, 5.718, 15.817], [6.341, 9.856, 21.897], [2.351, 6.346, 23.501], [1.96, 10.299, 14.63], [3.559, 4.846, 18.807], [6.59, 2.809, 19.777], [10.187, 1.093, 22.401], [1.206, 9.792, 19.873], [7.592, 9.847, 23.485], [2.922, 2.954, 19.504], [1.096, 9.847, 21.92], [10.192, 4.548, 15.296], [10.215, 4.442, 20.248], [2.351, 2.844, 23.501], [7.548, 4.627, 19.482], [10.184, 4.593, 22.403], [8.026, 7.296, 19.465], [7.592, 6.346, 23.488], [2.351, 9.846, 23.502], [9.068, 9.844, 22.104], [5.363, 5.525, 18.021], [3.547, 4.06, 16.873], [6.344, 2.845, 21.898], [0.929, 2.992, 19.687], [0.849, 8.879, 18.092], [10.384, 8.233, 20.279], [7.592, 2.843, 23.487], [3.499, 8.096, 23.917], [4.93, 4.598, 22.382], [1.572, 3.493, 16.539], [6.29, 6.29, 19.754], [1.096, 2.84, 21.919], [3.815, 2.847, 22.102], [5.915, 0.102, 15.531], [5.46, 4.391, 16.343], [10.44, 7.13, 14.47], [4.929, 8.1, 22.379], [4.932, 1.098, 22.381], [4.624, 10.406, 17.259], [1.055, 8.097, 23.878], [8.738, 4.593, 23.919], [1.513, 4.756, 18.321], [10.185, 8.096, 22.403], [5.008, 4.65, 20.3], [0.328, 1.049, 19.993], [3.08, 6.825, 18.741], [1.056, 1.098, 23.878], [8.742, 1.092, 23.92], [2.011, 3.054, 14.732], [9.069, 6.345, 22.109], [3.498, 4.597, 23.916], [7.274, 0.552, 16.78], [2.279, 1.618, 17.309], [3.046, 3.934, 13.337], [9.284, 4.798, 18.541], [8.825, 7.364, 13.76], [3.21, 0.541, 13.798], [6.465, 2.519, 12.081], [5.503, 2.769, 17.992], [2.875, 8.397, 16.718], [8.596, 3.768, 15.299], [0.005, 0.292, 16.559], [4.209, 1.217, 14.952], [1.552, 6.954, 17.46], [8.155, 1.875, 19.209], [8.903, 2.209, 15.592], [3.023, 10.06, 19.147], [8.658, 8.861, 13.332], [2.808, 1.683, 12.518], [9.379, 8.076, 18.831], [2.143, 6.064, 11.417], [6.909, 0.902, 14.022], [5.103, 3.735, 14.145], [7.628, 4.296, 16.618], [6.044, 7.912, 17.295], [9.797, 7.917, 10.428]]}, "structure_after_r2SCAN": {"cell_angstrom": [10.5, 10.5, 29.0], "elements": "Si Si Si O O Si O Si O O O O O Si O Si O Si O O O Si O O Si O O O O O Si Si Si O Si Si O Si O O O O Si O Si O O O O O Si Si O O O Si Si O O O Si O O Si O O O O O O O O Hf O O O Hf O O O O O O O O O O O Hf Hf O O O O Hf O Hf Hf Hf Hf Hf O O O O Hf O Hf O Hf Hf O O O O Hf O O Hf O Hf Hf Hf O O Hf Hf O Hf Hf O O O O Hf O O O O O O O O O O Sc Sc V V O O O V O O Sc O O O O O V Sc O O O O O", "tags": "100000100111101010100010000011111100110000011010001111111110111101101000122212212212222111111221112121211212122211211122211221112212212111221221111111111111111111111111", "positions_angstrom": [[6.412, 3.698, 12.889], [4.351, 6.326, 8.662], [2.448, 8.462, 7.813], [2.838, 4.144, 5.973], [7.627, 9.33, 5.115], [5.653, 1.527, 7.563], [5.171, 0.775, 8.883], [7.677, 0.293, 5.81], [6.146, 0.677, 6.243], [1.41, 5.064, 13.129], [6.095, 8.593, 14.745], [3.864, 5.806, 12.738], [7.858, 3.823, 13.689], [7.079, 5.138, 5.916], [6.579, 10.194, 11.634], [1.261, 4.443, 6.223], [4.222, 6.2, 10.318], [0.442, 7.311, 6.164], [4.27, 9.487, 10.542], [1.574, 8.473, 6.43], [0.241, 3.421, 5.422], [9.214, 2.897, 5.738], [8.938, 6.295, 12.274], [8.537, 1.519, 5.079], [8.112, 7.9, 5.746], [5.745, 7.101, 8.504], [7.882, 7.853, 7.366], [10.353, 6.924, 7.615], [9.819, 5.345, 9.803], [8.844, 1.064, 12.051], [0.753, 8.641, 10.535], [9.97, 0.997, 10.884], [6.487, 7.307, 15.621], [1.711, 6.094, 9.56], [7.291, 6.694, 8.356], [4.309, 4.074, 6.652], [10.274, 6.436, 17.718], [7.267, 0.968, 12.397], [3.362, 9.729, 8.161], [4.557, 2.524, 6.964], [8.149, 4.062, 5.354], [8.451, 0.153, 7.228], [8.473, 1.536, 8.096], [0.362, 10.161, 10.954], [3.852, 0.066, 9.418], [7.405, 5.312, 7.507], [1.415, 8.657, 9.064], [3.285, 7.091, 7.728], [7.002, 2.208, 8.166], [9.685, 7.836, 5.311], [5.29, 9.234, 11.761], [9.081, 6.524, 10.654], [7.663, 6.625, 9.912], [8.015, 6.897, 15.116], [2.776, 3.663, 11.284], [0.878, 5.528, 14.554], [2.22, 2.164, 11.09], [9.156, 1.211, 9.513], [0.603, 2.161, 11.095], [4.376, 4.826, 8.086], [5.076, 6.178, 11.75], [5.686, 7.674, 11.919], [6.192, 5.004, 11.934], [0.454, 5.725, 8.67], [0.984, 4.418, 7.843], [2.812, 1.201, 9.931], [4.375, 9.699, 13.05], [9.368, 2.627, 7.336], [5.665, 5.954, 15.326], [7.318, 6.586, 5.181], [1.026, 5.926, 5.585], [5.529, 4.662, 5.726], [2.126, 9.999, 16.615], [4.152, 6.067, 22.021], [6.639, 0.821, 23.78], [4.152, 9.566, 22.022], [4.336, 1.203, 18.489], [6.682, 6.067, 21.823], [1.434, 6.063, 21.844], [9.154, 9.352, 18.263], [6.638, 4.318, 23.777], [3.84, 0.813, 23.841], [5.449, 1.049, 20.109], [9.079, 7.815, 23.843], [1.394, 4.314, 23.8], [6.639, 7.824, 23.773], [9.409, 2.56, 22.029], [1.641, 7.888, 11.64], [9.212, 0.832, 17.406], [4.596, 8.275, 18.162], [5.459, 7.653, 19.95], [10.557, 2.768, 17.784], [1.962, 5.477, 15.746], [6.681, 9.574, 21.819], [2.691, 6.064, 23.424], [2.143, 10.067, 14.575], [3.871, 4.608, 18.74], [6.888, 2.553, 19.692], [10.526, 0.812, 22.323], [1.488, 9.538, 19.803], [7.932, 9.565, 23.408], [3.228, 2.738, 19.469], [1.436, 9.565, 21.843], [10.32, 4.407, 15.216], [10.531, 4.169, 20.185], [2.691, 2.563, 23.423], [7.864, 4.35, 19.358], [10.524, 4.312, 22.326], [8.36, 6.996, 19.32], [7.932, 6.065, 23.41], [2.691, 9.564, 23.424], [9.408, 9.563, 22.027], [5.662, 5.322, 17.936], [3.808, 3.854, 16.802], [6.684, 2.563, 21.821], [1.234, 2.721, 19.612], [1.13, 8.636, 18.021], [10.665, 7.974, 20.191], [7.932, 2.561, 23.41], [3.839, 7.814, 23.84], [5.27, 4.317, 22.304], [1.835, 3.263, 16.505], [6.627, 6.019, 19.688], [1.436, 2.558, 21.841], [4.154, 2.566, 22.025], [6.097, -0.096, 15.458], [5.698, 4.228, 16.228], [10.684, 6.996, 14.473], [5.269, 7.818, 22.302], [5.271, 0.816, 22.303], [4.834, 10.207, 17.173], [1.395, 7.816, 23.801], [9.078, 4.311, 23.841], [1.807, 4.526, 18.276], [10.525, 7.814, 22.326], [5.342, 4.38, 20.214], [0.623, 0.788, 19.936], [3.388, 6.59, 18.676], [1.395, 0.816, 23.8], [9.081, 0.811, 23.842], [2.181, 2.883, 14.674], [9.409, 6.064, 22.031], [3.838, 4.316, 23.838], [7.537, 0.284, 16.641], [2.533, 1.416, 17.304], [3.198, 3.839, 13.298], [9.625, 4.593, 18.486], [9.083, 7.3, 13.763], [3.35, 0.39, 13.753], [6.516, 2.376, 11.955], [5.748, 2.554, 17.932], [3.161, 8.17, 16.662], [8.788, 3.531, 15.133], [0.314, 0.089, 16.535], [4.35, 1.04, 14.919], [1.86, 6.724, 17.387], [8.421, 1.592, 19.104], [9.171, 1.99, 15.46], [3.31, 9.813, 19.106], [8.952, 8.822, 13.42], [2.876, 1.532, 12.504], [9.7, 7.845, 18.711], [2.215, 6.016, 11.418], [6.985, 0.839, 13.963], [5.261, 3.598, 14.056], [7.799, 4.023, 16.439], [6.284, 7.771, 17.169], [9.802, 7.924, 10.409]]}, "run_times": ["melt and quench of 2 cells with the learned potential PET-MAD, 64 runs (168 atoms): 1,994 to 5,073 s each on 4 vCPUs (AMD EPYC, Intel Xeon).", "r²SCAN relaxation, 128 runs (168 atoms): 128 to 999 s each on 16 vCPUs (AMD EPYC, Intel Xeon).", "HSE06 single point, 4 runs (168 atoms): 721 to 1,553 s each on 16 vCPUs (AMD EPYC, Intel Xeon)."]}